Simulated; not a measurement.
{"formula": "ZnSO4·H2O", "space_group": "C2/c", "property": "band gap", "method": {"name": "HSE06, without phonons or spin–orbit coupling, but for the values that name the coupling", "program": "dft"}, "values": {"band_gap_eV": 6.63, "gap_type": "direct", "valence_top_at": "Γ", "conduction_bottom_at": "Γ", "least_direct_gap_eV": 6.63, "band_gap_with_spin_orbit_eV": 6.62}, "structure": {"cell": {"a": 6.822, "b": 7.713, "c": 7.497, "beta": 116.1}, "sites": [["Zn", "4c", 0.25, 0.25, 0], ["H", "8f", 0.0878, 0.0415, 0.7056], ["S", "4e", 0, 0.4103, 0.25], ["O", "4e", 0, 0.8837, 0.25], ["O", "8f", 0.0179, 0.3016, 0.0968], ["O", "8f", 0.1975, 0.4771, 0.8408]], "relaxed_in": "r²SCAN", "starting_structure": "a measured one from the Crystallography Open Database"}, "ground_state": {"method": "r²SCAN", "program": "dft", "energy_above_hull_meV_per_atom": 0, "band_gap_eV": 5.25, "magnetic_order": "none"}, "notes_on_the_results": {"notes": ["The gap with spin–orbit coupling is HSE06's, less the 0.01 eV that the coupling takes from the gap in r²SCAN on this structure."], "on_the_method": {"known_error": "In our tests on 19 crystals other than halides to which it gave over 6 eV, HSE06 missed the measured gap, mostly an edge of absorption, by 0.65 eV on average, and was usually too narrow."}}, "run_times": {"this_property": ["HSE06 single point with band energies (18 atoms, 30 k-points, bands at 4 k-points): 13 s on 16 vCPUs (AMD EPYC).", "r²SCAN+SOC single point with band energies (18 atoms, 63 k-points, with a search for the band edges over many further k-points): 11 s on 16 vCPUs (AMD EPYC).", "Together these used 6.4 vCPU-minutes.", "Of these, the runs added for a study of the band edges with spin–orbit coupling (methods run: r²SCAN+SOC) used 2.9 vCPU-minutes.", "A calculation may also rest on runs that weren't added for it."]}}